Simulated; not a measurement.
{"formula": "Ta4Nb2Ga3C3", "space_group": "C2/c", "property": "orbital make-up of the electronic states", "method": {"name": "r²SCAN, with Löwdin's projections of the states", "program": "our DFT code", "known_error": "In our tests on 61 crystals, our DFT code and VASP agreed within 0.05 eV on a centre and 1 point on a share nine times in ten, but another choice of orbitals often changes a share by 10 to 60% of itself, and typically moves a centre by 0.1 eV, or by 0.3 for an early metal's d and 0.7 for a metal's p."}, "notes": ["Our DFT code projects the states on free atoms' orbitals, made orthogonal by Löwdin's method, and our own script averages over energy, so counts and shares are approximate.", "A shell's centre is the mean energy of the middle 80% of its filled states, over all its element's atoms, and its marks are the means around their 10% and 90% points. Its count includes its share of the bonds, so a formally empty shell has one too.", "Energies are from the Fermi level, and states are counted down to −17 eV. A shell may have gaps between its marks, so its centre is a mean and needn't be a level. Weight in a distant band can pull a mark far out, and the centre too.", "Densities of states are of both spins, and are converged to about 5%, except beside narrow peaks and in dips. Those at the Fermi level are averaged over about 0.1 eV, so beside a steep edge they take in its tail.", "The rest of the states lies in shells that aren't named, such as most elements' outer s, or in no orbital, as between the atoms. Most metals' empty p shells aren't projected on, so their neighbours' counts and shares take in part of that weight.", "These states are calculated without spin–orbit coupling, which would split Ta 5d."], "structure": {"cell": {"a": 9.354, "b": 5.401, "c": 13.907, "beta": 102.95}, "sites": [["Ta", "8f", 0.1133, 0.0848, 0.0899], ["Ta", "8f", 0.2208, 0.0826, 0.41], ["Nb", "8f", 0.052, 0.4174, 0.9083], ["Ga", "4e", 0, 0.9221, 0.25], ["Ga", "8f", 0.1694, 0.414, 0.2503], ["C", "4c", 0.25, 0.25, 0], ["C", "8f", 0.0842, 0.2475, 0.5]], "relaxed_in": "r²SCAN", "starting_structure": "a calculated one from the Open Quantum Materials Database"}, "values": {"filled_shells": {"Ta 5d": {"electrons_per_atom": 3.9, "centre_eV": -3.63, "lower_mark_eV": null, "upper_mark_eV": -0.8}, "Nb 4d": {"electrons_per_atom": 4.1, "centre_eV": -3.43, "lower_mark_eV": -8.2, "upper_mark_eV": -0.7}, "Ga 4s": {"electrons_per_atom": 1.1, "centre_eV": -6.79, "lower_mark_eV": -9.3, "upper_mark_eV": -3.7}, "Ga 4p": {"electrons_per_atom": 2.2, "centre_eV": -3.37, "lower_mark_eV": -7.8, "upper_mark_eV": -1.4}, "C 2p": {"electrons_per_atom": 3.2, "centre_eV": -5.18, "lower_mark_eV": -6.8, "upper_mark_eV": -3.5}}, "states_at_the_fermi_level_per_eV_per_atom": 0.39, "mean_states_per_eV_per_atom_in_ranges_from_the_fermi_level": {"−1.5 to 0 eV": 0.31, "−0.3 to 0 eV": 0.4, "0 to 0.3 eV": 0.35, "0 to 1.5 eV": 0.48}, "shares_at_the_fermi_level_percent": {"Ta 5d": 52, "Nb 4d": 33, "Ga 4p": 8, "C 2p": 4, "the rest": 3}, "states_at_the_fermi_level_per_eV_per_atom_of_its_element": {"Ta 5d": 0.61, "Nb 4d": 0.78, "Ga 4s": 0.006, "Ga 4p": 0.13, "C 2p": 0.065}}, "ground_state": {"method": "r²SCAN", "program": "our DFT code", "energy_above_hull_meV_per_atom": 6, "magnetic_order": "none"}, "notes_on_the_results": {"notes": ["Part of Ta 5d lies far down, among the s bands, which pull its lower mark down to −8.6 eV, so that isn't given as a value.", "Within 1.5 eV of the Fermi level the density of states, per eV and atom and averaged over about 0.1 eV, is highest (0.62) at +1.15 eV. Within 1.5 eV of the Fermi level it is lowest (0.22) at −0.95 eV."]}, "run_times": {"this_property": ["Our DFT code, r²SCAN single point with density of states (24 atoms, 192 k-points, 980-point k-mesh for the density of states): 85 s on 16 vCPUs (AMD EPYC)."]}}